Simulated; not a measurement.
{"formula": "EuICl", "space_group": "Pnma", "property": "band gap", "method": {"name": "HSE06, without phonons or spin–orbit coupling, but for the values that name the coupling", "program": "our DFT code", "known_error": "In our tests on three rock-salt chalcogenides of divalent europium, HSE06's gap was 1 to 1.5 eV narrower than the measured one, and we have no test on its other compounds."}, "notes": ["With divalent europium this gap depends on the code: VASP's is usually about 0.3 eV narrower than our DFT code's.", "That is with the moments along c, and is only an estimate, since a magnet's band edges may be other states in the two methods.", "The remaining notes are on the crystal's structure and ground state.", "r²SCAN can make the volume of a compound of divalent Eu 5% too small.", "r²SCAN puts europium's filled 4f states too high, so the real gap may be much wider than r²SCAN's.", "r²SCAN+rVV10 can choose the wrong magnetic order, or give one to a crystal that really has none."], "structure": {"cell": {"a": 8.128, "b": 4.646, "c": 9.375}, "sites": [["Eu", "4c", 0.2165, 0.25, 0.1227], ["I", "4c", 0.4741, 0.25, 0.8312], ["Cl", "4c", 0.3566, 0.25, 0.4359]], "relaxed_in": "r²SCAN+rVV10", "starting_structure": "a calculated one from the Materials Project"}, "values": {"band_gap_eV": 3.11, "gap_type": "direct", "valence_top_at": "Γ", "conduction_bottom_at": "Γ", "least_direct_gap_eV": 3.11, "band_gap_with_spin_orbit_eV": 2.83}, "ground_state": {"method": "r²SCAN+rVV10", "program": "our DFT code", "energy_above_hull_meV_per_atom": 0, "band_gap_eV": 1.08, "band_gap_with_spin_orbit_eV": 0.8, "magnetic_order": "ferromagnetic"}, "notes_on_the_results": {"notes": ["Both edges belong to the majority spin.", "The gap with spin–orbit coupling is HSE06's, less the 0.28 eV that the coupling takes from the gap in r²SCAN+rVV10 on this structure."]}, "run_times": {"this_property": ["Our DFT code, HSE06 single point with band energies (12 atoms, 45 k-points, bands at 8 k-points, spin-polarised): 98 s on 16 vCPUs (Intel Xeon)."]}}